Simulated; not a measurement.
{"formula": "AgNi(SO4)2", "space_group": "C2/m", "property": "magnetic ground state among collinear orders", "method": {"name": "r²SCAN+U (U = 2.4 eV on Ni)", "program": "dft", "known_error": "On oxides and halides with a U in our tests, it told rightly whether a magnet has a net moment or is an antiferromagnet in 158 of 184, missed measured ordered moments by 0.3 μB on average, and gave an order to 10 of 11 that really have none. Its competing phases and elements may have used one too. Put on one zero, their energies agreed within 0.13 meV per atom in nine of ten, but about one magnetic run in fifty ended in another state."}, "notes": ["The moments are spins alone, and a site's is that within a sphere whose radius is about 0.4 of its atom's shortest bond.", "A label such as O2 counts that element's sites, in the structure's order."], "caution": "Some of these results are doubtful; see the notes after them.", "values": {"magnetic_order": "antiferromagnetic", "kind_of_order_is_decided_in_this_method": true, "net_moment_μB_per_formula_unit": 0.0, "site_moments_μB": {"Ag": [0.45, -0.45], "Ni": [1.73, -1.73], "O2": [0.08, -0.08], "O3": [0.04, -0.04]}, "list_of_orders": [{"order": "the ground state's order (spins opposed in none of the Ag–Ni pairs at 3.42 Å, all of the Ag–Ag pairs at 4.81 Å and all of the Ni–Ni pairs at 4.81 Å)", "energy_meV_per_magnetic_atom": -33}, {"order": "Ag opposed to Ni (spins opposed in all of the Ag–Ni pairs at 3.42 Å, none of the Ag–Ag pairs at 4.81 Å and none of the Ni–Ni pairs at 4.81 Å)", "energy_meV_per_magnetic_atom": -28}, {"order": "spins opposed in all of the Ag–Ni pairs at 3.42 Å, half of the Ag–Ag pairs at 4.81 Å and half of the Ni–Ni pairs at 4.81 Å", "energy_meV_per_magnetic_atom": -27}, {"order": "parallel spins", "energy_meV_per_magnetic_atom": 0}]}, "structure": {"cell": {"a": 8.042, "b": 5.249, "c": 6.852, "beta": 93.12}, "sites": [["Ag", "2a", 0, 0, 0], ["Ni", "2c", 0, 0, 0.5], ["S", "4i", 0.3484, 0, 0.272], ["O", "4i", 0.2405, 0, 0.4352], ["O", "4i", 0.2583, 0, 0.0776], ["O", "8j", 0.0428, 0.2691, 0.7188]], "relaxed_in": "r²SCAN+U (U = 2.4 eV on Ni)", "starting_structure": "a calculated one, made by putting other elements into a structure from the Materials Project or the Crystallography Open Database and relaxing it with the learned potential PET-OMat"}, "ground_state": {"method": "r²SCAN+U", "program": "dft", "energy_above_hull_meV_per_atom": 7}, "notes_on_the_results": {"notes": ["By their coarse meshes of k-points, the list's energies can be several meV off.", "The crystal lies 7 meV per atom above another structure of this formula, one from our own calculations in space group P-1.", "Spins are parallel out to 3.43 Å, and opposed in all of the Ag–Ag pairs at 4.80 Å and in all of the Ni–Ni pairs at 4.80 Å. The spins form alternating (100) layers, 4.0 Å apart.", "This is the lowest state found from 12 collinear starts. The list's distances and energies, per Ag or Ni atom, are from rougher runs with fewer k-points, on the structure relaxed from parallel spins. With the two compared states relaxed and with the full k-points, this state lies 34 meV per Ag or Ni atom below parallel spins. The list leaves out further states, from −26 up.", "The electrons with a U may settle in several states, and this is the lowest that a search found in this cell.", "The crystal has moments on Ag, which has no U, and in our tests on such compounds so narrow a gap in r²SCAN+U was typically a seventh of HSE06's."]}}